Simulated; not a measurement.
{"formula": "La4SiSe2S", "space_group": "P2/m", "property": "band gap", "method": {"name": "HSE06, without phonons or spin–orbit coupling", "program": "dft", "known_error": "In our tests HSE06 closed several narrow gaps, of up to 0.3 eV, and an optical one of 0.75 eV. A zero can also be false where the real crystal has a lower symmetry."}, "notes": ["The calculation keeps the crystal's symmetry, so it could miss a gap that needs orbitals or charges to order, or atoms to pair."], "values": {"band_gap_eV": 0.0}, "structure": {"cell": {"a": 7.403, "b": 4.294, "c": 7.492, "beta": 109.34}, "sites": [["La", "2m", 0.2522, 0, 0.7627], ["La", "2n", 0.2457, 0.5, 0.239], ["Si", "1a", 0, 0, 0], ["Se", "1f", 0, 0.5, 0.5], ["Se", "1g", 0.5, 0, 0.5], ["S", "1e", 0.5, 0.5, 0]], "relaxed_in": "r²SCAN+rVV10", "starting_structure": "a calculated one from the Alexandria database"}, "ground_state": {"method": "r²SCAN+rVV10", "program": "dft", "energy_above_hull_meV_per_atom": 10, "band_gap_eV": 0.0, "magnetic_order": "none"}, "run_times": {"this_property": ["HSE06 single point with band energies (8 atoms, 80 k-points, bands at 9 k-points): 37 s on 16 vCPUs (Intel Xeon)."]}}